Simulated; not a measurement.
{"formula": "SrPtSbO6", "space_group": "P312", "property": "magnetocrystalline anisotropy and orbital moments", "method": {"name": "r²SCAN with spin–orbit coupling, by second variation with a local stand-in for r²SCAN's exchange–correlation kernel in the spins' response", "program": "dft", "known_error": "On 20 ferromagnetic metals in our tests, given their measured structures and orders, it had the measured easy direction for 15 and the anisotropy constant within a factor of two for 10, but another order can reverse its sign."}, "notes": ["These values belong to the calculated collinear order, which may well not be the real one, and another order would have others.", "The finest k-mesh has 2,744 points, with 81 empty bands and a smearing of 0.1 eV.", "The remaining notes are on the crystal's structure and ground state.", "Without a U, r²SCAN can turn an insulating oxide or halide with moments into a metal.", "r²SCAN can give a metal moments that are too large, or that the real one lacks, and can choose the wrong order."], "caution": "The crystal's structure or ground state is in some doubt; see the notes after the results.", "values": {"anisotropy_constant_MJ_per_m3": null}, "structure": {"cell": {"a": 5.263, "c": 5.395}, "sites": [["Sr", "1a", 0, 0, 0], ["Pt", "1d", "1/3", "2/3", 0.5], ["Sb", "1f", "2/3", "1/3", 0.5], ["O", "6l", 0.0024, 0.3713, 0.2982]], "relaxed_in": "r²SCAN", "starting_structure": "a calculated one from the Alexandria database"}, "ground_state": {"method": "r²SCAN", "program": "dft", "energy_above_hull_meV_per_atom": 51, "magnetic_order": "ferromagnetic"}, "notes_on_the_results": {"notes": ["None of the figures below is given as a value, since it is an oxide or a halide that comes out as a metal, which is often false and then spoils the anisotropy.", "Spin–orbit coupling is added to the collinear state by second variation. In r²SCAN the spin moments within atomic spheres are Pt 0.30, O 0.10 μB. The net spin moment gives μ₀M = 0.09 T.", "The easy axis comes out as c. Spins at right angles to it, along [1 −1 0], cost 7.59 meV per magnetic atom more, so K = 9.40 MJ/m³, to within about 1.87 from the k-points and their smearing.", "Orbital moments within atomic spheres, in second variation, with the spins along c and then along [1 −1 0], and positive where parallel to the atom's spin: Pt 0.198 and 0.133; O 0.004 and 0.009 μB.", "The remaining notes are on the crystal's structure and ground state.", "The Pt ions lie on a symmetry axis and, by a rough count from the net moment, may have their d level partly filled. Uniform strains that split it led to no clearly lower state, but no run started from a Jahn–Teller distortion that alternates from ion to ion. So r²SCAN could have missed a gap that needs such a distortion, or an order of the orbitals or charges."]}, "run_times": {"this_property": ["r²SCAN single point with force-theorem magnetic anisotropy (9 atoms, 7×7×7 k-mesh, spin-polarised): 2.5 min on 4 vCPUs (AMD EPYC).", "r²SCAN single point with force-theorem magnetic anisotropy (9 atoms, 7×7×7 k-mesh, 14×14×14 k-mesh for the non-self-consistent bands, spin-polarised): 94 s on 16 vCPUs (AMD EPYC).", "pymatgen, Ewald sums of magnetic dipoles: 1 s on 4 vCPUs (AMD EPYC).", "Together these used 35 vCPU-minutes."]}}